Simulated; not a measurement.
{"stack_from_the_bottom_up": "Al(111) | Si-terminated NiSi2(111)", "subject": "The electrical resistance and the adhesion of a clean, sharp join of two conductors, as at the floor of a via in a chip's wiring.", "series": ["Sharp joins with Al(111) (what changes is the other conductor, and with it the match of the lattices)", "Sharp joins with Si-terminated NiSi2(111) (what changes is the other conductor, and with it the match of the lattices)"], "method": {"structure": "Plane-wave PAW r²SCAN in our DFT code, at 0 K, with a smooth cutoff centred on 480 eV and no spin–orbit coupling. The slab has 148 atoms and 89 Å², with vacuum beyond it and a dipole correction. Its crystals share one plane lattice, at which each bulk was relaxed along the normal. Each lead's outer planes keep that bulk's spacing, and the upper ones move as one block. The rest was relaxed with 12 k-points in the plane and 0.2 eV of Gaussian smearing, without spin.", "search": "The learned potentials PET-MAD-XS and PET-MAD proposed forms, in 450 relaxations and short anneals. Those varied each crystal's translation and twin, and the number of each lead's atoms at its face (by whole formula units), which come from or go to its bulk. 2 of 2 independent searches ended within 0.01 J/m² of PET-MAD's lowest. r²SCAN relaxed 6 forms, and the lowest that kept both leads' crystals whole is given, whose start PET-MAD had put 0.02 J/m² over its own. The faces, their terminations and orientation, and the repeat were chosen, and not searched. The interfaces were kept sharp, so mixing and reaction weren't tried.", "resistance": "Landauer transmission at zero bias between two semi-infinite perfect crystals, from plane-wave PAW DFT in our DFT code, in r²SCAN, PBEsol and LAK (the meta-GGA of Lebeda, Aschebrock and Kümmel), all on one structure. The junction's potential comes from a slab of 263 atoms, with about 15 Å or more of each crystal, k-points that span 38 Å or more, a Gaussian smearing of 0.1 eV and no search for lower electronic states. Each crystal's potential comes from a bulk run of its own. The plane waves fade out smoothly around 480 eV in r²SCAN, 360 eV in PBEsol and 570 eV in LAK. The conductance per area, G, is averaged over the electrons' energies at 300 K, with the atoms at rest, and is summed over 74 inequivalent k-points in r²SCAN, on a fixed mesh of 12×12. With G₁ and G₂ the perfect crystals' ballistic conductances, the specific resistance is 1/G − (1/G₁ + 1/G₂)/2, a formula that takes the arriving electrons' directions to be randomised. 1 fΩ m² is 10⁻¹⁵ Ω m².", "adhesion": "The work of adhesion parts two materials. A bare lead is left with a perfect, pure face, for which any atoms come from or go to its bulk. Each half keeps the stack's plane lattice, and was shaken and relaxed by r²SCAN, with no search for reconstructions. The energies are single points with 22 k-points and 0.15 eV of smearing, extrapolated to none, each with a search for lower electronic states, which tries other magnetic orders in r²SCAN only. PBEsol and RPBE use r²SCAN's structures, scaled evenly to their own mean volume of the two leads."}, "checks_and_errors": {"resistance": "This method missed its lab check. On sharp joins of 27 pairs of elemental metals, the main method differed from the resistances measured in cold, mostly sputtered multilayers by a factor of 1.8 on average, with 16 too high, and several off by over threefold. A magnet counted by a quarter of the sum of its two spins' resistances. Without the 4 pairs that mix most in those samples the mean factor was 1.6. Where two pairs' measurements differ by over 75%, it ordered them rightly 83% of the time. Through a layer of h-BN it was many orders of magnitude under the one measurement, whose transferred sheet may not have been in clean contact. We found no usable measurement for a conducting liner, a residue or a compound's join. As a second code, SIESTA with TBtrans repeated 88 of our smaller junctions in PBEsol, on the same structures and by the same formula. Of those, 53 had a liner or residue, and 81 were drawn at random. It gave no result on 2 more. It hadn't finished 2 more. Our DFT code's whole resistance differed from SIESTA's by a median 1.9%, and by at most 17%.", "adhesion": "Works of adhesion missed our lab check, on 12 similar pairs, nearly all with Cu. Clean cells at 0 K differed from the measurements, most of which were made hot, by 99% of their size on average (10 too high).", "our_tests_of_these_stacks": "In 12 stacks, longer leads with refined k-points moved the resistance by under 4%, but by 9% through graphene. In eight, denser k-points moved the work by under 1%. Relaxing 4 Å more of each lead moved the work by up to 3%, and the resistance by up to 4% in six joins and by 5, 9 and 21% through three crystalline films. In 12 joins drawn at random, a search of twice the effort from another seed found a form over 0.01 J/m² lower once, by 0.02 J/m². Another orientation can change both values far more. ", "limits": "A real join is often rough, mixed or contaminated. A small repeat has no widely spaced misfit dislocations, and fixes the crystals' orientation and strain."}, "layers_in_r²SCAN": {"lower Al": {"crystal": "fcc", "surface_cells": 13, "principal_strains_in_the_plane_percent": [-0.5, -0.5], "strain_along_the_normal_percent": 0.4}, "upper NiSi2": {"crystal": "fluorite", "surface_cells": 7, "principal_strains_in_the_plane_percent": [0.5, 0.5], "strain_along_the_normal_percent": -0.4, "least_angle_between_its_closest_rows_and_those_of_the_crystal_below_deg": 5}, "atoms_added_to_the_lower_and_the_upper_lead's_perfect_face": [-1, 0]}, "resistance": {"by_method": {"r²SCAN": {"specific_resistance_fOhm_m2": 1.77, "conductance_per_fOhm_m2": 0.3307, "perfect_crystal's_ballistic_conductance_per_fOhm_m2": {"lower Al": 1.41, "upper NiSi2": 0.556}, "percent_of_channels_reflected": {"lower Al": 76.6, "upper NiSi2": 40.5}, "percent_that_must_reflect_for_want_of_a_channel_at_the_same_wavevector_of_this_cell": {"lower Al": 61.0, "upper NiSi2": 0.0}, "change_in_the_resistance_on_every_other_k_point_percent": 0.1}, "PBEsol": {"specific_resistance_fOhm_m2": 1.49, "conductance_per_fOhm_m2": 0.3768, "perfect_crystal's_ballistic_conductance_per_fOhm_m2": {"lower Al": 1.49, "upper NiSi2": 0.606}, "percent_of_channels_reflected": {"lower Al": 74.7, "upper NiSi2": 37.8}, "percent_that_must_reflect_for_want_of_a_channel_at_the_same_wavevector_of_this_cell": {"lower Al": 59.0, "upper NiSi2": 0.0}, "change_in_the_resistance_on_every_other_k_point_percent": 4.8}, "LAK": {"specific_resistance_fOhm_m2": 1.95, "conductance_per_fOhm_m2": 0.3092, "perfect_crystal's_ballistic_conductance_per_fOhm_m2": {"lower Al": 1.39, "upper NiSi2": 0.54}, "percent_of_channels_reflected": {"lower Al": 77.7, "upper NiSi2": 42.7}, "percent_that_must_reflect_for_want_of_a_channel_at_the_same_wavevector_of_this_cell": {"lower Al": 61.0, "upper NiSi2": 0.0}, "change_in_the_resistance_on_every_other_k_point_percent": -1.7}}, "range_across_methods_as_percent_of_their_mean": 26.2, "what_it_adds_to_a_via_of_10_by_10_nm_in_r²SCAN_ohm": 17.7, "specific_resistance_if_the_join_scattered_every_electron_at_random_from_r²SCAN's_leads_fOhm_m2": 1.25}, "adhesion": {"lower Al | upper NiSi2": {"work_of_adhesion_J_m2": {"r²SCAN": 1.49, "PBEsol": 1.67, "RPBE": 1.22}, "work_functions_of_the_parted_faces_in_r²SCAN_eV": {"lower half": 4.14, "upper half": 4.66}}}, "other_low_forms": [{"r²SCAN_energy_over_the_given_form_J_m2": 0.007, "atoms_added_to_the_lower_and_the_upper_lead's_perfect_face": [0, 0], "r²SCAN_specific_resistance_fOhm_m2": 1.72}], "with_copper_for_comparison": {"Cu(111) | Al(111)": {"specific_resistance_fOhm_m2": {"r²SCAN": 0.381, "PBEsol": 0.328, "LAK": 0.408}, "work_of_adhesion_J_m2": {"r²SCAN": 2.55, "PBEsol": 2.68, "RPBE": 1.96}}}, "bonds_and_charges_in_r²SCAN": {"lower Al | upper NiSi2": {"spacing_of_the_two_first_layers_A": 2.15, "their_ranges_of_heights_A": [0.45, 0.11], "pairs_of_the_two_materials": {"Al-Si": {"shortest_A": 2.46, "within_2.78_A": {"per_nm2": 13.5, "mean_A": 2.56}}, "Al-Ni": {"shortest_A": 2.73, "within_3.01_A": {"per_nm2": 6.8, "mean_A": 2.86}}}, "atoms_at_the_interface": {"lower Al": {"Al": {"atoms": 12}}, "upper NiSi2": {"Si": {"atoms": 7}}}}, "the leads' deeper relaxed planes": {"lower Al": {"Al": {"atoms": 26}}, "upper NiSi2": {"Si": {"atoms": 21}, "Ni": {"atoms": 7}}}}, "structure": {"about": "The relaxed slab. Its first 26 atoms and its next 42 are perfect crystal, which the lower and the upper lead continue.", "cell_A": [[10.1304, 0.0, 0.0], [-5.0652, 8.7732, 0.0], [0.0, 0.0, 36.0]], "atoms_A": [["Al", 5.455, 4.499, 8.815], ["Al", 4.676, 7.199, 8.815], ["Al", 8.962, 1.125, 8.815], ["Al", -1.948, 3.824, 8.815], ["Al", -2.727, 6.524, 8.815], ["Al", 1.559, 0.45, 8.815], ["Al", 0.779, 3.149, 8.815], ["Al", 0.0, 5.849, 8.815], ["Al", -0.779, 8.548, 8.815], ["Al", 3.507, 2.474, 8.815], ["Al", 2.727, 5.174, 8.815], ["Al", 1.948, 7.873, 8.815], ["Al", 6.234, 1.8, 8.815], ["Al", 4.286, 5.624, 6.5], ["Al", 3.507, 8.323, 6.5], ["Al", 7.793, 2.25, 6.5], ["Al", 7.013, 4.949, 6.5], ["Al", -3.896, 7.648, 6.5], ["Al", 0.39, 1.575, 6.5], ["Al", -0.39, 4.274, 6.5], ["Al", -1.169, 6.974, 6.5], ["Al", 3.117, 0.9, 6.5], ["Al", 2.338, 3.599, 6.5], ["Al", 1.559, 6.299, 6.5], ["Al", 5.844, 0.225, 6.5], ["Al", 5.065, 2.924, 6.5], ["Si", 1.56, 0.441, 24.061], ["Si", 0.112, 7.96, 24.061], ["Si", 3.73, 6.707, 24.061], ["Si", -2.782, 5.454, 24.061], ["Si", 0.836, 4.2, 24.061], ["Si", 4.454, 2.947, 24.061], ["Si", 8.072, 1.694, 24.061], ["Ni", 2.283, 2.529, 24.829], ["Ni", 5.901, 1.276, 24.829], ["Ni", 9.519, 0.023, 24.829], ["Ni", -2.058, 7.543, 24.829], ["Ni", 1.56, 6.289, 24.829], ["Ni", 5.178, 5.036, 24.829], ["Ni", -1.335, 3.783, 24.829], ["Si", 3.73, 0.858, 25.597], ["Si", 2.283, 8.378, 25.597], ["Si", 5.901, 7.125, 25.597], ["Si", -0.611, 5.872, 25.597], ["Si", 3.007, 4.618, 25.597], ["Si", 6.625, 3.365, 25.597], ["Si", 0.112, 2.112, 25.597], ["Si", 9.519, 0.023, 27.16], ["Si", -2.058, 7.543, 27.16], ["Si", 1.56, 6.289, 27.16], ["Si", 5.178, 5.036, 27.16], ["Si", -1.335, 3.783, 27.16], ["Si", 2.283, 2.529, 27.16], ["Si", 5.901, 1.276, 27.16], ["Ni", 0.112, 2.112, 27.928], ["Ni", 3.73, 0.858, 27.928], ["Ni", 2.283, 8.378, 27.928], ["Ni", 5.901, 7.125, 27.928], ["Ni", -0.611, 5.872, 27.928], ["Ni", 3.007, 4.618, 27.928], ["Ni", 6.625, 3.365, 27.928], ["Si", 1.56, 0.441, 28.696], ["Si", 0.112, 7.96, 28.696], ["Si", 3.73, 6.707, 28.696], ["Si", -2.782, 5.454, 28.696], ["Si", 0.836, 4.2, 28.696], ["Si", 4.454, 2.947, 28.696], ["Si", 8.072, 1.694, 28.696], ["Al", 9.01, 1.133, 15.667], ["Al", -1.998, 3.865, 15.568], ["Al", -2.746, 6.557, 15.653], ["Al", 0.721, 3.114, 15.86], ["Al", 3.492, 2.442, 15.659], ["Al", -0.057, 5.839, 16.014], ["Al", -0.78, 8.629, 15.882], ["Al", 2.766, 5.132, 16.014], ["Al", 1.967, 7.928, 16.022], ["Al", 6.303, 1.836, 15.573], ["Al", 5.459, 4.433, 15.57], ["Al", 4.75, 7.162, 15.871], ["Al", 7.822, 2.247, 13.317], ["Al", 7.008, 4.969, 13.311], ["Al", -3.919, 7.679, 13.487], ["Al", 0.434, 1.583, 13.495], ["Al", -0.362, 4.297, 13.427], ["Al", -1.143, 6.977, 13.486], ["Al", 3.112, 0.863, 13.492], ["Al", 2.332, 3.618, 13.493], ["Al", 1.565, 6.3, 13.594], ["Al", 5.859, 0.196, 13.435], ["Al", 5.06, 2.908, 13.317], ["Al", 4.264, 5.633, 13.427], ["Al", 3.507, 8.304, 13.498], ["Al", 6.626, 3.373, 11.071], ["Al", 5.836, 6.096, 11.102], ["Al", 0.002, 0.005, 11.14], ["Al", -0.751, 2.698, 11.103], ["Al", -1.544, 5.411, 11.102], ["Al", -2.335, 8.098, 11.139], ["Al", 1.958, 2.02, 11.139], ["Al", 1.177, 4.735, 11.12], ["Al", 0.395, 7.414, 11.123], ["Al", 4.662, 1.326, 11.107], ["Al", 3.887, 4.055, 11.104], ["Al", 3.11, 6.749, 11.124], ["Al", 7.407, 0.658, 11.105], ["Si", 5.911, 1.257, 17.935], ["Si", 9.487, 0.033, 17.894], ["Si", -2.063, 7.521, 17.892], ["Si", 1.551, 6.293, 18.0], ["Si", 5.142, 5.036, 17.938], ["Si", -1.334, 3.812, 17.939], ["Si", 2.292, 2.55, 17.892], ["Ni", 6.614, 3.367, 18.728], ["Ni", 0.118, 2.134, 18.638], ["Ni", 3.732, 0.836, 18.635], ["Ni", 2.274, 8.358, 18.704], ["Ni", 5.864, 7.13, 18.639], ["Ni", -0.6, 5.886, 18.703], ["Ni", 2.978, 4.633, 18.703], ["Si", 8.072, 1.697, 19.367], ["Si", 1.551, 0.442, 19.316], ["Si", 0.102, 7.967, 19.415], ["Si", 3.726, 6.708, 19.416], ["Si", -2.796, 5.464, 19.365], ["Si", 0.824, 4.198, 19.413], ["Si", 4.44, 2.941, 19.365], ["Si", 3.725, 0.856, 20.938], ["Si", 2.281, 8.375, 20.987], ["Si", 5.896, 7.127, 20.941], ["Si", -0.614, 5.874, 20.987], ["Si", 3.0, 4.618, 20.986], ["Si", 6.62, 3.364, 20.984], ["Si", 0.111, 2.11, 20.94], ["Ni", 4.445, 2.939, 21.729], ["Ni", 8.077, 1.692, 21.73], ["Ni", 1.557, 0.439, 21.701], ["Ni", 0.107, 7.965, 21.75], ["Ni", 3.732, 6.705, 21.75], ["Ni", -2.79, 5.461, 21.729], ["Ni", 0.829, 4.195, 21.749], ["Si", 5.901, 1.279, 22.498], ["Si", 9.526, 0.023, 22.496], ["Si", -2.067, 7.548, 22.496], ["Si", 1.556, 6.288, 22.5], ["Si", 5.176, 5.03, 22.498], ["Si", -1.343, 3.782, 22.498], ["Si", 2.276, 2.519, 22.496]]}, "run_times": ["r²SCAN relaxation of a bulk crystal, in our DFT code (1 atoms): 3 s on 8 vCPUs (AMD EPYC).", "r²SCAN relaxation of a bulk crystal, in our DFT code (3 atoms): 9 s on 16 vCPUs (AMD EPYC).", "r²SCAN relaxation of the bulk crystals on their common plane lattice, in our DFT code (3 atoms): 18 s on 16 vCPUs (Intel Xeon 6975P-C).", "search for the stack's forms with the learned potentials PET-MAD-XS and PET-MAD, 2 runs (149 atoms): 948 to 1,207 s each on 16 vCPUs (AMD EPYC, Intel Xeon).", "r²SCAN relaxation of the stack, in our DFT code, 6 runs (144 to 149 atoms): 16 to 25 s each on one H100.", "r²SCAN single point of a strained bulk crystal, in our DFT code (1 atoms): 21 s on 16 vCPUs (Intel Xeon).", "r²SCAN single point, in our DFT code, 2 runs (148 to 149 atoms): 57 to 66 s each on one H100.", "r²SCAN relaxation of one of the parted halves, in our DFT code, 2 runs (65 to 84 atoms): 45 to 94 s each on 16 vCPUs (AMD EPYC, Intel Xeon 6975P-C).", "r²SCAN single point, in our DFT code, 2 runs (65 to 84 atoms): 219 to 1,952 s each on 16 vCPUs (Intel Xeon 6975P-C, Intel Xeon Platinum 8259CL).", "PBEsol relaxation of a bulk crystal, in our DFT code (1 atoms): 6 s on 8 vCPUs (AMD EPYC).", "PBEsol relaxation of a bulk crystal, in our DFT code (3 atoms): 8 s on 16 vCPUs (AMD EPYC).", "PBEsol single point, in our DFT code, 2 runs (65 to 84 atoms): 200 to 417 s each on 16 vCPUs (Intel Xeon).", "RPBE relaxation of a bulk crystal, in our DFT code (1 atoms): 6 s on 8 vCPUs (AMD EPYC).", "RPBE relaxation of a bulk crystal, in our DFT code (3 atoms): 15 s on 16 vCPUs (AMD EPYC).", "RPBE single point, in our DFT code, 2 runs (65 to 84 atoms): 102 to 368 s each on 16 vCPUs (AMD EPYC, Intel Xeon).", "PBEsol single point, in our DFT code (148 atoms): 583 s on 32 vCPUs (AMD EPYC 9755).", "RPBE single point, in our DFT code (148 atoms): 233 s on 32 vCPUs (AMD EPYC).", "PBEsol single point of a strained bulk crystal, in our DFT code (1 atoms): 10 s on 16 vCPUs (Intel Xeon).", "RPBE single point of a strained bulk crystal, in our DFT code (1 atoms): 10 s on 16 vCPUs (Intel Xeon).", "r²SCAN transmission in our DFT code, 2 runs (263 to 264 atoms): 112 to 138 s each on one H100.", "PBEsol transmission in our DFT code (263 atoms): 82 s on one H100.", "LAK transmission in our DFT code (263 atoms): 139 s on one H100."]}